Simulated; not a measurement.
{"formula": "LaOS", "space_group": "Cmce", "property": "point defect", "of": {"defect": "C on O's site"}, "method": {"name": "HSE06 supercell at one k-point, with the atoms held where r²SCAN left them after a search in PBEsol, and corrected for its size", "program": "VASP 6.6.1, with our DFT code for the band gap and the permittivities, and pydefect 0.10.1 for the correction", "known_error": "Only two deep acceptors' levels were checked, which were 0.06 and 0.13 eV deeper than measured."}, "notes": ["Charges from 0 to −2 were calculated, in a supercell of 72 atoms whose images lie 11.9 Å apart. There, at one mean-value k-point, away from Γ, VASP relaxed seven defect structures with PBEsol, and then, with r²SCAN, the best at each charge that the defect held. A relaxation stops, often at its first step in the second functional, once it is predicted to gain under 4 meV more in the first or 8 meV in the second, and that gain is counted. One that runs out of steps may have up to 50 meV left. The size correction (after Kumagai and Oba) uses a static permittivity of 12.6 to 16.8 by axis.", "Each charge's spin was chosen in PBEsol, at a k-point that splits degenerate levels, so a higher one may be the true one. Only the nearest neighbours are listed, so longer bonds may be left out.", "The remaining notes are on the crystal's structure and ground state.", "The gap in r²SCAN is typically 20 to 30% too narrow, by our tests."], "caution": "Some of these results are doubtful; see the notes after them.", "structure": {"cell": {"a": 13.271, "b": 5.95, "c": 5.945}, "sites": [["La", "8d", 0.1612, 0, 0], ["O", "8e", 0.25, 0.2442, 0.25], ["S", "8f", 0, 0.1247, 0.625]], "relaxed_in": "r²SCAN", "starting_structure": "a measured one from the Crystallography Open Database"}, "values": {"host_band_gap_eV": 2.5, "stable_charges": [0, -1, -2], "further_charges_may_be_stable": true, "transition_levels": [{"charges": "0/-1", "above_valence_band_eV": 0.81, "below_conduction_band_eV": 1.69}, {"charges": "-1/-2", "above_valence_band_eV": 1.43, "below_conduction_band_eV": 1.07}]}, "ground_state": {"method": "r²SCAN", "program": "our DFT code", "energy_above_hull_meV_per_atom": 0, "magnetic_order": "none"}, "notes_on_the_results": {"notes": ["VASP then ran HSE06 on four of the defect's structures and on the perfect cell, with the atoms held. Those are the states that were stable in r²SCAN or might become so, and the hybrid hasn't tested any other charge. The valence-band top is the perfect cell's highest level, moved by r²SCAN's step from its k-point to the true top, and the gap of 2.5 eV is HSE06's by our DFT code.", "As the Fermi level rises through the gap, the defect's charge goes from 0 to −1, then −2. (0/−1) lies 0.81 eV above the valence-band top and 1.69 eV below the conduction-band bottom. (−1/−2) lies 1.43 eV above the valence-band top and 1.07 eV below the conduction-band bottom. No positive state was found to be stable in the gap.", "Counting from the valence-band top, the study from r²SCAN's energies, in the same gap, has (0/−1) at 0.78 eV; (−1/−2) at 1.40 eV.", "At a charge of −2, it has 4 La at 2.35 Å, where O had 4 La at 2.39 to 2.43 Å. At a charge of −1, with one unpaired electron and 58% of the atoms' spin on one C, it has 4 La at 2.29 to 2.46 Å, where O had 4 La at 2.39 to 2.43 Å. At a charge of 0, with two unpaired electrons and 65% of the atoms' spin on one C, it has 4 La at 2.46 to 2.57 Å and 2 O at 2.97 Å, where O had 4 La at 2.39 to 2.43 Å and 2 O at 2.98 Å.", "Much of the conduction-band bottom lies on La, whose 4f levels r²SCAN misplaces, so the defect's levels are less sure than usual. No run was made at a positive charge, since the search stops where PBEsol shows no level of the defect's own for more holes, so such a state isn't ruled out.", "HSE06 often makes so wide a gap too narrow, by a few tenths of an eV or, in the widest, by over 2 eV, so levels may lie further from one edge or both than is given, and one just inside the true gap may be missed."]}, "run_times": {"this_property": ["Our DFT code, r²SCAN single point (12 atoms, 36 k-points): 7 s on 4 vCPUs (AMD EPYC).", "Our DFT code, HSE06 single point with band energies (12 atoms, 36 k-points, bands at 2 k-points): 71 s on 16 vCPUs (AMD EPYC).", "Our DFT code, r²SCAN single point with band energies (12 atoms, 90 k-points, bands at 4 k-points): 12 s on 4 vCPUs (AMD EPYC).", "Our DFT code, r²SCAN DFPT Γ-point phonons, permittivity and Born charges with their ground state (12 atoms, 64 k-points, further k-points of its own for the field's response): 41 s on 16 vCPUs (AMD EPYC).", "pydefect, finite-size charge corrections, 21 runs: 2 to 4 s each on 4 vCPUs, summing to 50 s.", "Its runs, timed or not, include those on the perfect crystal, and the semilocal search for the defect's structures."]}}